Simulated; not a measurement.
{"formula": "Pd2CuSi4", "space_group": "R-3m", "property": "relaxed structure and formation energy", "method": {"name": "r²SCAN", "program": "dft", "known_error": "On alloys and other crystals with few anions or none in our tests, it missed measured formation enthalpies by 0.05 eV per atom and volumes by 1.5% on average. Its competing phases and elements may have used any of our builds. Put on one zero, their energies agreed within 0.13 meV per atom in nine of ten, but about one magnetic run in fifty ended in another state."}, "notes": ["The hull is built from a list of measured and predicted phases of these elements, in the same method. Most of those were relaxed by a learned potential and then loosely by DFT, which in a few left the potential's cell as it was.", "In our tests the cohesive energies of 22 transition metals missed by 0.4 eV per atom on average, and a compound carries its elements' errors in proportion.", "The states at the Fermi level are averaged over about 0.1 eV.", "A label such as Si1 counts that element's sites, in the structure's order.", "The formation energy is relative to fcc Pd (ferromagnetic in r²SCAN, unlike the real metal; the moments lower that metal by about 10 meV per Pd atom), fcc Cu and diamond Si.", "Our list of phases has no other structure of this formula, so none was compared."], "caution": "Some of these results are doubtful; see the notes after them.", "values": {"formation_energy_eV_per_atom": -0.138, "energy_above_hull_meV_per_atom": 169, "cohesive_energy_eV_per_atom": 4.53, "band_gap_eV": 0.0, "states_at_fermi_level_per_eV_per_atom": 0.31, "unenhanced_sommerfeld_coefficient_mJ_per_K2_per_mol_of_atoms": 0.73, "density_g_per_cm3": 6.08, "volume_Å3_per_atom": 15.16, "magnetic_order": "none", "dimensions_of_bonding": 3, "is_polar": false, "nearest_neighbours_Å": {"Cu–Si": 2.43, "Pd–Si": 2.45}, "neighbours": {"Pd": "7 Si (3 at 2.45, 1 at 2.46 and 3 at 2.61 Å) and 1 Cu at 2.52 Å", "Cu": "6 Si at 2.43 Å and 2 Pd at 2.52 Å", "Si1": "4 Pd (3 at 2.45 and 1 at 2.46 Å) and 3 Si at 2.55 Å", "Si2": "3 Cu at 2.43 Å and 3 Pd at 2.61 Å"}, "shortest_distances_of_other_pairs_Å": {"Pd–Pd": 3.77, "Cu–Cu": 3.77}, "lowest_mixture_of_other_formulas": [{"formula": "Pd2Si", "space_group": "P-62m", "share_of_atoms": 0.429, "formation_energy_eV_per_atom": -0.683, "structure_is_from": "the Materials Project"}, {"formula": "Si", "share_of_atoms": 0.393}, {"formula": "Cu4Si", "space_group": "P2_13", "share_of_atoms": 0.179, "formation_energy_eV_per_atom": -0.081, "structure_is_from": "our own calculations"}], "energy_above_that_mixture_meV_per_atom": 169}, "structure": {"cell": {"a": 3.768, "c": 25.889}, "sites": [["Pd", "6c", 0, 0, 0.0974], ["Cu", "3a", 0, 0, 0], ["Si", "6c", 0, 0, 0.1923], ["Si", "6c", 0, 0, 0.3752]], "relaxed_in": "r²SCAN", "before_relaxation": {"source": "a guess, made by putting other elements into a known structure and scaling its cell", "space_group": "R-3m", "cell": {"a": 3.903, "c": 24.831}, "sites": [["Pd", "6c", 0, 0, 0.1009], ["Cu", "3a", 0, 0, 0], ["Si", "6c", 0, 0, 0.1989], ["Si", "6c", 0, 0, 0.3926]]}}, "notes_on_the_results": {"notes": ["DFT reaches this structure both by itself and after a learned potential has taken the relaxation's first steps. No distortion of lower symmetry was looked for, except any that an order of spins or orbitals brings, so the crystal may be unstable against one.", "The crystal's relaxation moved far from the starting structure.", "No lower state came from starting with parallel spins."]}, "run_times": {"relaxation_and_ground_state": ["The learned potential PET-MAD, first guess at the structure, which DFT may not use (7 atoms): 16 s on 4 vCPUs (AMD EPYC).", "r²SCAN single point, 6 runs (7 atoms): from 6 s (100 k-points, spin-polarised) to 12 s (1,024 k-points) on 4 vCPUs (AMD EPYC), summing to 49 s.", "r²SCAN relaxation, 2 runs (7 atoms, 7 steps): 15 s (196 k-points) and 17 s (432 k-points) on 4 vCPUs (AMD EPYC).", "r²SCAN single point with band energies (7 atoms, 512 k-points, bands at 267 k-points): 7 s on 16 vCPUs (AMD EPYC).", "Together these used 8.3 vCPU-minutes."]}}